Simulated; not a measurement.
{"formula": "La3BiS2", "space_group": "P-3m1", "property": "orbital make-up of the electronic states", "method": {"name": "r²SCAN+rVV10, with Löwdin's projections of the states", "program": "our DFT code", "known_error": "In our tests on 61 crystals, our DFT code and VASP agreed within 0.05 eV on a centre and 1 point on a share nine times in ten, but another choice of orbitals often changes a share by 10 to 60% of itself, and typically moves a centre by 0.1 eV, or by 0.3 for an early metal's d and 0.7 for a metal's p."}, "notes": ["Our DFT code projects the states on free atoms' orbitals, made orthogonal by Löwdin's method, and our own script averages over energy, so counts and shares are approximate.", "A shell's centre is the mean energy of the middle 80% of its filled states, over all its element's atoms, and its marks are the means around their 10% and 90% points. Its count includes its share of the bonds, so a formally empty shell has one too.", "Energies are from the Fermi level, and states are counted down to −12 eV, or −17 for La 5d, Bi 6s, Bi 6p and S 3p. A shell may have gaps between its marks, so its centre is a mean and needn't be a level. Weight in a distant band can pull a mark far out, and the centre too.", "Densities of states are of both spins, and are converged to about 5%, except beside narrow peaks and in dips. Those at the Fermi level are averaged over about 0.1 eV, so beside a steep edge they take in its tail.", "The rest of the states lies in shells that aren't named, such as most elements' outer s, or in no orbital, as between the atoms. Most metals' empty p shells aren't projected on, so their neighbours' counts and shares take in part of that weight.", "The d shell of La is wide enough to take in part of the neighbours' states, so its weight in the filled states and at the Fermi level can be too high.", "The f shell of La is empty in the free atom, so its count is mixed in from other states, and its weight in the filled states and at the Fermi level depends much on the projection.", "These states are calculated without spin–orbit coupling, which would split Bi 6p."], "values": {"filled_shells": {"La 5d": {"electrons_per_atom": 2.0, "centre_eV": null, "lower_mark_eV": null, "upper_mark_eV": -0.4}, "La 4f": {"electrons_per_atom": 0.2, "centre_eV": -2.16, "lower_mark_eV": -4.8, "upper_mark_eV": -0.2}, "Bi 6s": {"electrons_per_atom": 1.5, "centre_eV": -10.66, "lower_mark_eV": -10.8, "upper_mark_eV": -10.5}, "Bi 6p": {"electrons_per_atom": 3.6, "centre_eV": -2.15, "lower_mark_eV": -3.0, "upper_mark_eV": -1.1}, "S 3p": {"electrons_per_atom": 4.5, "centre_eV": -4.61, "lower_mark_eV": -5.3, "upper_mark_eV": -4.0}}, "states_at_the_fermi_level_per_eV_per_atom": 0.43, "mean_states_per_eV_per_atom_in_ranges_from_the_fermi_level": {"−1.5 to 0 eV": 0.35, "−0.3 to 0 eV": 0.31, "0 to 0.3 eV": 0.65, "0 to 1.5 eV": 0.97}, "shares_at_the_fermi_level_percent": {"La 5d": 70, "La 4f": 16, "S 3p": 4, "Bi 6p": 4, "the rest": 6}, "states_at_the_fermi_level_per_eV_per_atom_of_its_element": {"La 5d": 0.6, "La 4f": 0.14, "Bi 6s": 0.002, "Bi 6p": 0.1, "S 3p": 0.055}}, "structure": {"cell": {"a": 4.334, "c": 10.56}, "sites": [["La", "1a", 0, 0, 0], ["La", "2d", "1/3", "2/3", 0.3061], ["Bi", "1b", 0, 0, 0.5], ["S", "2d", "1/3", "2/3", 0.8464]], "relaxed_in": "r²SCAN+rVV10", "starting_structure": "a calculated one from the Open Quantum Materials Database"}, "ground_state": {"method": "r²SCAN+rVV10", "program": "our DFT code", "energy_above_hull_meV_per_atom": 58, "magnetic_order": "none"}, "notes_on_the_results": {"notes": ["Part of La 5d lies far down, among the s bands, which pull its lower mark down to −8.9 eV, and can pull its centre too, which comes out at −3.01 eV, so neither is given as a value.", "Within 1.5 eV of the Fermi level the density of states, per eV and atom and averaged over about 0.1 eV, is highest (3.00) at the upper end of that range. Within 1.5 eV of the Fermi level it is lowest (0.28) at −0.75 eV."]}, "run_times": {"this_property": ["Our DFT code, r²SCAN+rVV10 single point with density of states (6 atoms, 400 k-points, 2,268-point k-mesh for the density of states): 13 s on 16 vCPUs (AMD EPYC)."]}}